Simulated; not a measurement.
{"material": "HfZn₂ on α-Ga₂O₃(0001)", "family": "contacts to zinc oxide and gallium oxide", "design": {"semiconductor": "alpha-Ga2O3", "face": "(0001)", "contact": "HfZn2"}, "name": "HfZn₂ on α-Ga₂O₃(0001)", "semiconductor": "alpha-Ga2O3", "semiconductor_face": "(0001)", "contact": "HfZn2", "contact_structure": "relaxed from COD 7221109", "contact_space_group": "Fd-3m", "spin": "none, so any magnetic order is left out", "terminating_element": null, "segregated_element": null, "method": "Periodic cells of alternating semiconductor and contact, each with two interfaces and its own orientation of the contact, which takes the strain. The learned potential PET-MAD chose each cell's endings and arrangement. Our DFT code then relaxed all but the semiconductor's middle in r²SCAN (PAW, 480 eV). A barrier joins r²SCAN's Fermi level to the bulk's HSE06 band edges through the electrostatic potential in that middle, with spin–orbit coupling in the valence edge. It and the interface energy are means of the cell's two interfaces. The interface energy is against the bulk semiconductor and the strained contact, whose strain energy is the learned potential's, at the chemical potentials given, which are in the middle of any range that is left free, and against the pure element for any added atoms. That with no reservoir has each cell at the potentials that favour it least, of those that the two crystals allow. A relaxation has settled once its forces are under 0.12 eV/Å and the next step promises under 0.03 eV, or once they are under 0.35 eV/Å and two steps have gained under 0.03 eV.", "check_against_measurements": {"summary": "This method failed its comparison with measurements on such contacts. Against published electron barriers of 28 contacts on ZnO and β-Ga₂O₃, it was 0.57 eV off (root mean square), and 0.28 eV too low on average. The difference between two contacts was 0.75 eV off, which is worse than the 0.25 eV of predicting none, as it makes barriers vary with the metal far more than measured ones do. Compounds and interface energies are unchecked. That comparison came before the search was made to favour stoichiometric faces, and a rerun of most of its cases was still worse than predicting none. The calculated gaps of ZnO and β-Ga₂O₃ are only 2.50 and 4.19 eV, against a measured 3.35 (as quoted in Allen's thesis, University of Canterbury, 2008) and 4.88 (as quoted by Mock et al., Physical Review B 96, 245205, 2017), so hole barriers are probably too low. So these values are this method's, and aren't known to be a real contact's.", "properties": {}}, "notes": ["every interface is clean and at 0 K; the search lets the outer 3 to 4 Å of each crystal mix, which for a reactive metal can take up most or all of the contact, as that may be only 11 Å thick", "the search is short and can miss the lowest arrangement, and the barriers have no image lowering or band bending", "the k-mesh is shifted to leave out the zone's centre, so states at a band's very edge aren't sampled; a negative barrier means that the Fermi level lies in the band, and its size is rough", "VASP supplied the band edges' small steps from the k-mesh to the true extrema, and the spin–orbit shift", "in choosing the cells, any more or less O than a stoichiometric face has was priced at whichever end of the semiconductor's range of chemical potentials favours it least"], "caution": "Some of these results are doubtful; see the notes after them.", "electron_barrier_eV": 0.17, "hole_barrier_eV": 4.45, "hse06_band_gap_eV": 4.62, "interface_energy_J_per_m2": -2.33, "interface_energy_with_no_reservoir_J_per_m2": -0.49, "values_are": "means over the cells", "cells_without_a_result": 0, "barrier_standard_error_eV": 0.51, "barrier_standard_error_is": "from the difference between a cell's two interfaces", "chemical_potentials_against_the_elements_eV": {"Ga": -2.59, "O": -1.72, "Hf": -0.38, "Zn": -0.19}, "cells": [{"contact_face": "(111)", "contact_strains_percent": [-3.2, -3.2], "area_angstrom2": 43.0, "formula": "Ga40Hf13O66Zn23", "electron_barrier_eV": 0.34, "hole_barrier_eV": 4.28, "interface_energy_J_per_m2": -2.71, "rough_electron_barriers_at_the_semiconductors_upper_and_lower_faces_from_the_field_in_its_middle_eV": [1.31, -0.62], "k_mesh": [6, 4, 1], "largest_force_eV_per_angstrom": 0.063, "relaxation_settled": true, "thickest_mixed_layer_angstrom": 0.0, "contact_atoms": 36, "contact_atoms_over_3.6_angstrom_from_the_semiconductors": 20, "structure_from_the_learned_potential": {"lattice_angstrom": [[4.984, 0.0, 0.0], [0.0, 8.633, 0.0], [0.057, 0.048, 37.388]], "species": ["Zn", "Zn", "Zn", "Zn", "Zn", "Zn", "Zn", "Hf", "Hf", "Hf", "O", "O", "O", "O", "O", "O", "Ga", "Ga", "Ga", "Ga", "O", "O", "O", "O", "O", "O", "Ga", "Ga", "Ga", "Ga", "O", "O", "O", "O", "O", "O", "Ga", "Ga", "Ga", "Ga", "O", "O", "O", "O", "O", "O", "Ga", "Ga", "Ga", "Ga", "O", "O", "O", "O", "O", "O", "Ga", "Ga", "Ga", "Ga", "O", "O", "O", "O", "O", "O", "Ga", "Ga", "Ga", "Ga", "O", "O", "O", "O", "O", "O", "Ga", "Ga", "Ga", "Ga", "O", "O", "O", "O", "O", "O", "Ga", "Ga", "Ga", "Ga", "O", "O", "O", "O", "O", "O", "Ga", "Ga", "Ga", "Ga", "O", "O", "O", "O", "O", "O", "Ga", "Ga", "Ga", "Ga", "O", "O", "O", "O", "O", "O", "Hf", "Hf", "Zn", "Zn", "Zn", "Zn", "Zn", "Zn", "Hf", "Hf", "Zn", "Zn", "Hf", "Hf", "Zn", "Zn", "Zn", "Zn", "Zn", "Zn", "Hf", "Hf", "Zn", "Zn", "Hf", "Hf"], "cartesian_positions_angstrom": [[4.924, 7.122, -14.803], [1.2, 0.696, -14.725], [1.173, 4.974, -14.695], [3.725, 4.962, -14.674], [3.69, 0.707, -14.67], [2.441, 2.814, -14.619], [2.436, 7.161, -13.73], [4.939, 2.809, -13.008], [2.471, 4.552, -12.109], [4.93, 8.359, -12.127], [0.734, 1.461, -11.449], [3.397, 2.89, -11.395], [0.675, 4.095, -11.32], [1.074, 6.948, -11.306], [3.484, 5.994, -11.255], [3.205, 8.595, -11.248], [2.447, 1.464, -10.407], [0.056, 5.706, -10.243], [2.539, 7.21, -9.912], [4.956, 2.866, -9.803], [1.728, 2.757, -9.098], [1.711, 0.12, -9.072], [4.003, 1.434, -9.065], [1.589, 5.731, -9.043], [4.219, 4.412, -9.015], [4.249, 7.071, -8.99], [0.009, 0.0, -8.147], [2.491, 4.308, -8.119], [2.494, 1.417, -7.556], [4.978, 5.775, -7.473], [0.75, 1.324, -6.803], [3.247, 2.995, -6.797], [0.971, 4.304, -6.784], [3.476, 8.622, -6.785], [0.782, 7.335, -6.764], [3.238, 5.623, -6.753], [-0.006, 2.871, -5.901], [2.5, 7.2, -5.889], [4.988, 0.001, -5.295], [2.489, 4.316, -5.28], [1.744, 8.514, -4.527], [4.22, 1.57, -4.533], [1.515, 2.866, -4.53], [4.235, 4.19, -4.529], [1.724, 5.887, -4.522], [4.011, 7.187, -4.526], [2.492, 1.439, -3.657], [0.0, 5.755, -3.657], [0.0, 2.878, -3.064], [2.492, 7.194, -3.064], [0.757, 4.445, -2.24], [3.249, 2.75, -2.24], [0.979, 1.439, -2.24], [3.249, 0.128, -2.24], [0.757, 7.066, -2.24], [3.471, 5.755, -2.24], [2.492, 4.316, -1.417], [0.0, 0.0, -1.417], [2.492, 1.439, -0.823], [0.0, 5.755, -0.823], [4.228, 1.311, 0.0], [1.736, 3.006, 0.0], [4.005, 4.316, 0.0], [1.736, 5.627, 0.0], [4.228, 7.322, 0.0], [1.513, 8.633, 0.0], [0.0, 2.878, 0.823], [2.492, 7.194, 0.823], [2.492, 4.316, 1.417], [4.984, 8.633, 1.417], [3.249, 5.884, 2.24], [0.757, 4.188, 2.24], [3.471, 2.878, 2.24], [0.757, 1.567, 2.24], [3.249, 8.505, 2.24], [0.979, 7.194, 2.24], [0.0, 5.755, 3.064], [2.492, 1.439, 3.064], [0.0, 2.878, 3.657], [2.492, 7.194, 3.657], [1.734, 2.748, 4.492], [4.23, 4.445, 4.492], [1.514, 5.758, 4.491], [4.226, 7.064, 4.492], [1.738, 0.128, 4.492], [4.006, 1.441, 4.491], [2.492, 4.317, 5.297], [4.984, 8.633, 5.297], [0.0, 5.756, 5.9], [2.492, 1.439, 5.9], [3.475, 8.633, 6.734], [0.755, 7.326, 6.734], [3.247, 3.009, 6.734], [3.248, 5.625, 6.735], [0.983, 4.317, 6.734], [0.756, 1.308, 6.735], [4.985, 2.878, 7.516], [2.492, 7.195, 7.516], [4.985, 8.634, 8.147], [2.492, 4.317, 8.146], [1.536, 2.86, 8.987], [4.203, 1.559, 8.987], [1.742, 8.531, 8.986], [1.711, 5.875, 8.987], [4.028, 7.177, 8.987], [4.234, 4.215, 8.986], [2.493, 1.439, 9.922], [0.001, 5.756, 9.922], [0.001, 2.878, 10.279], [2.493, 7.194, 10.279], [0.825, 7.099, 11.229], [3.318, 2.782, 11.229], [0.752, 4.369, 11.23], [0.917, 1.482, 11.231], [3.244, 0.052, 11.231], [3.409, 5.798, 11.231], [4.985, 8.633, 12.105], [2.493, 4.316, 12.105], [3.744, 6.464, 14.168], [1.252, 2.148, 14.173], [0.015, 4.322, 14.175], [2.507, 0.007, 14.172], [1.241, 6.478, 14.172], [3.734, 2.161, 14.177], [2.499, 4.316, 15.56], [0.007, 8.631, 15.56], [0.007, 2.878, 16.303], [2.5, 7.192, 16.296], [2.502, 1.441, 16.864], [0.01, 5.749, 16.863], [1.259, 3.595, 18.43], [3.75, 7.915, 18.404], [3.745, 3.596, 18.43], [1.252, 7.915, 18.405], [0.01, 1.437, 18.419], [2.501, 5.745, 18.414], [2.503, 1.436, 20.032], [0.008, 5.751, 20.022], [2.504, 4.304, 20.592], [-0.0, 8.648, 20.548], [0.012, 2.871, 21.089], [2.495, 7.19, 20.982]]}, "structure_relaxed_in_r2scan": {"lattice_angstrom": [[4.984, 0.0, 0.0], [0.0, 8.633, 0.0], [0.049, 0.047, 37.38]], "species": ["Zn", "Zn", "Zn", "Zn", "Zn", "Zn", "Zn", "Hf", "Hf", "Hf", "O", "O", "O", "O", "O", "O", "Ga", "Ga", "Ga", "Ga", "O", "O", "O", "O", "O", "O", "Ga", "Ga", "Ga", "Ga", "O", "O", "O", "O", "O", "O", "Ga", "Ga", "Ga", "Ga", "O", "O", "O", "O", "O", "O", "Ga", "Ga", "Ga", "Ga", "O", "O", "O", "O", "O", "O", "Ga", "Ga", "Ga", "Ga", "O", "O", "O", "O", "O", "O", "Ga", "Ga", "Ga", "Ga", "O", "O", "O", "O", "O", "O", "Ga", "Ga", "Ga", "Ga", "O", "O", "O", "O", "O", "O", "Ga", "Ga", "Ga", "Ga", "O", "O", "O", "O", "O", "O", "Ga", "Ga", "Ga", "Ga", "O", "O", "O", "O", "O", "O", "Ga", "Ga", "Ga", "Ga", "O", "O", "O", "O", "O", "O", "Hf", "Hf", "Zn", "Zn", "Zn", "Zn", "Zn", "Zn", "Hf", "Hf", "Zn", "Zn", "Hf", "Hf", "Zn", "Zn", "Zn", "Zn", "Zn", "Zn", "Hf", "Hf", "Zn", "Zn", "Hf", "Hf"], "cartesian_positions_angstrom": [[4.933, 7.135, -14.803], [1.207, 0.722, -14.684], [1.187, 4.988, -14.659], [3.744, 4.968, -14.651], [3.686, 0.727, -14.652], [2.456, 2.812, -14.569], [2.446, 7.176, -13.726], [4.948, 2.827, -13.05], [2.496, 4.521, -12.123], [4.917, 8.407, -12.136], [0.718, 1.499, -11.343], [3.426, 2.888, -11.284], [0.696, 4.124, -11.272], [1.04, 7.021, -11.237], [3.443, 5.98, -11.197], [3.222, 8.597, -11.176], [2.435, 1.476, -10.401], [0.059, 5.702, -10.267], [2.534, 7.213, -9.91], [4.942, 2.849, -9.865], [1.708, 2.746, -9.033], [1.72, 0.119, -9.009], [3.998, 1.445, -8.986], [1.564, 5.741, -8.99], [4.239, 4.409, -8.968], [4.237, 7.062, -8.943], [0.002, 0.001, -8.15], [2.494, 4.299, -8.137], [2.493, 1.418, -7.571], [4.982, 5.764, -7.51], [0.759, 1.309, -6.75], [3.237, 2.996, -6.752], [0.978, 4.31, -6.743], [3.474, 8.63, -6.738], [0.768, 7.323, -6.726], [3.248, 5.616, -6.723], [-0.006, 2.87, -5.909], [2.499, 7.194, -5.899], [4.989, -0.001, -5.306], [2.49, 4.313, -5.299], [1.74, 8.506, -4.494], [4.226, 1.568, -4.501], [1.512, 2.872, -4.497], [4.231, 4.185, -4.499], [1.733, 5.882, -4.492], [4.006, 7.192, -4.496], [2.492, 1.439, -3.657], [0.0, 5.755, -3.657], [0.0, 2.878, -3.064], [2.492, 7.194, -3.064], [0.757, 4.445, -2.24], [3.249, 2.75, -2.24], [0.979, 1.439, -2.24], [3.249, 0.128, -2.24], [0.757, 7.066, -2.24], [3.471, 5.755, -2.24], [2.492, 4.316, -1.417], [0.0, 0.0, -1.417], [2.492, 1.439, -0.823], [0.0, 5.755, -0.823], [4.228, 1.311, 0.0], [1.736, 3.006, 0.0], [4.005, 4.316, 0.0], [1.736, 5.627, 0.0], [4.228, 7.322, 0.0], [1.513, 8.633, 0.0], [0.0, 2.878, 0.823], [2.492, 7.194, 0.823], [2.492, 4.316, 1.417], [4.984, 8.633, 1.417], [3.249, 5.884, 2.24], [0.757, 4.188, 2.24], [3.471, 2.878, 2.24], [0.757, 1.567, 2.24], [3.249, 8.505, 2.24], [0.979, 7.194, 2.24], [0.0, 5.755, 3.064], [2.492, 1.439, 3.064], [0.0, 2.878, 3.657], [2.492, 7.194, 3.657], [1.738, 2.75, 4.47], [4.226, 4.446, 4.47], [1.513, 5.753, 4.47], [4.23, 7.066, 4.47], [1.734, 0.129, 4.47], [4.005, 1.437, 4.47], [2.492, 4.316, 5.307], [4.984, 8.633, 5.307], [0.001, 5.755, 5.907], [2.493, 1.438, 5.907], [3.474, 8.627, 6.71], [0.76, 7.327, 6.71], [3.252, 3.01, 6.71], [3.244, 5.626, 6.71], [0.982, 4.31, 6.709], [0.752, 1.309, 6.71], [4.985, 2.876, 7.526], [2.493, 7.193, 7.527], [4.986, 8.631, 8.154], [2.493, 4.315, 8.154], [1.534, 2.85, 8.955], [4.198, 1.561, 8.955], [1.749, 8.532, 8.956], [1.705, 5.878, 8.955], [4.026, 7.168, 8.956], [4.241, 4.215, 8.954], [2.494, 1.436, 9.941], [0.001, 5.753, 9.94], [0.002, 2.875, 10.278], [2.494, 7.192, 10.279], [0.821, 7.106, 11.197], [3.313, 2.788, 11.195], [0.764, 4.368, 11.193], [0.914, 1.469, 11.197], [3.257, 0.051, 11.197], [3.405, 5.786, 11.196], [4.986, 8.631, 12.119], [2.494, 4.313, 12.115], [3.738, 6.461, 14.146], [1.242, 2.142, 14.15], [0.016, 4.319, 14.138], [2.507, 0.003, 14.151], [1.238, 6.485, 14.146], [3.733, 2.167, 14.152], [2.493, 4.318, 15.475], [0.003, 8.635, 15.502], [0.004, 2.88, 16.28], [2.496, 7.188, 16.275], [2.496, 1.447, 16.817], [0.003, 5.747, 16.794], [1.253, 3.595, 18.412], [3.748, 7.918, 18.383], [3.741, 3.596, 18.411], [1.247, 7.92, 18.386], [0.004, 1.435, 18.385], [2.496, 5.748, 18.392], [2.5, 1.449, 20.013], [0.004, 5.754, 19.995], [2.503, 4.299, 20.579], [-0.002, 8.669, 20.535], [0.017, 2.899, 21.091], [2.491, 7.198, 20.953]]}}, {"contact_face": "(111)", "contact_strains_percent": [-3.2, -3.2], "area_angstrom2": 43.0, "formula": "Ga41Hf14O66Zn22", "electron_barrier_eV": 0.01, "hole_barrier_eV": 4.62, "interface_energy_J_per_m2": -1.96, "rough_electron_barriers_at_the_semiconductors_upper_and_lower_faces_from_the_field_in_its_middle_eV": [0.37, -0.36], "k_mesh": [6, 4, 1], "largest_force_eV_per_angstrom": 0.086, "relaxation_settled": true, "thickest_mixed_layer_angstrom": 1.8, "contact_atoms": 36, "contact_atoms_over_3.6_angstrom_from_the_semiconductors": 21, "structure_from_the_learned_potential": {"lattice_angstrom": [[4.984, 0.0, 0.0], [0.0, 8.633, 0.0], [0.398, -2.609, 38.314]], "species": ["Hf", "Hf", "Zn", "Zn", "Zn", "Zn", "Zn", "Zn", "Hf", "Hf", "Hf", "O", "O", "O", "O", "O", "O", "Ga", "Ga", "Ga", "Ga", "O", "O", "O", "O", "O", "O", "Ga", "Ga", "Ga", "Ga", "O", "O", "O", "O", "O", "O", "Ga", "Ga", "Ga", "Ga", "O", "O", "O", "O", "O", "O", "Ga", "Ga", "Ga", "Ga", "O", "O", "O", "O", "O", "O", "Ga", "Ga", "Ga", "Ga", "O", "O", "O", "O", "O", "O", "Ga", "Ga", "Ga", "Ga", "O", "O", "O", "O", "O", "O", "Ga", "Ga", "Ga", "Ga", "O", "O", "O", "O", "O", "O", "Ga", "Ga", "Ga", "Ga", "O", "O", "O", "O", "O", "O", "Ga", "Ga", "Ga", "Ga", "O", "O", "O", "O", "O", "O", "Ga", "Ga", "Ga", "Ga", "O", "O", "O", "O", "O", "O", "Hf", "Hf", "Hf", "Ga", "Zn", "Zn", "Zn", "Zn", "Zn", "Zn", "Hf", "Hf", "Zn", "Zn", "Hf", "Hf", "Zn", "Zn", "Zn", "Zn", "Zn", "Zn", "Hf", "Hf", "Zn", "Zn"], "cartesian_positions_angstrom": [[4.584, 5.603, -16.496], [2.078, 1.29, -16.295], [0.834, 7.692, -15.096], [3.397, 3.446, -14.892], [0.847, 3.453, -14.853], [3.32, 7.762, -14.817], [4.573, 1.276, -14.814], [2.14, 5.614, -14.824], [4.661, 5.721, -13.206], [1.506, 8.54, -12.598], [2.344, 3.647, -12.26], [0.514, 7.012, -11.778], [1.334, 1.701, -11.718], [3.358, 5.359, -11.681], [0.712, 4.347, -11.411], [3.713, 2.581, -11.244], [2.924, 8.251, -11.19], [4.955, 5.752, -10.376], [2.651, 1.352, -10.298], [0.027, 2.915, -9.943], [2.549, 7.247, -9.652], [1.578, 5.769, -9.168], [1.744, 2.78, -9.145], [4.301, 7.062, -9.05], [4.244, 4.458, -9.051], [4.09, 1.418, -8.99], [1.739, 0.159, -8.945], [2.492, 4.301, -8.199], [0.027, 0.019, -8.085], [4.965, 5.74, -7.522], [2.513, 1.434, -7.491], [0.987, 4.301, -6.831], [3.218, 5.64, -6.818], [0.777, 7.303, -6.795], [3.265, 3.021, -6.807], [3.485, 8.607, -6.762], [0.772, 1.325, -6.742], [0.008, 2.886, -5.898], [2.488, 7.183, -5.883], [4.981, 0.004, -5.263], [2.494, 4.315, -5.313], [1.742, 8.505, -4.525], [4.213, 1.577, -4.53], [1.52, 2.876, -4.535], [4.238, 4.202, -4.554], [1.726, 5.877, -4.539], [4.01, 7.179, -4.53], [2.492, 1.439, -3.657], [0.0, 5.755, -3.657], [0.0, 2.878, -3.064], [2.492, 7.194, -3.064], [0.757, 4.445, -2.24], [3.249, 2.75, -2.24], [0.979, 1.439, -2.24], [3.249, 0.128, -2.24], [0.757, 7.066, -2.24], [3.471, 5.755, -2.24], [2.492, 4.316, -1.417], [0.0, 0.0, -1.417], [2.492, 1.439, -0.823], [0.0, 5.755, -0.823], [4.228, 1.311, 0.0], [1.736, 3.006, 0.0], [4.005, 4.316, 0.0], [1.736, 5.627, 0.0], [4.228, 7.322, 0.0], [1.513, 8.633, 0.0], [0.0, 2.878, 0.823], [2.492, 7.194, 0.823], [2.492, 4.316, 1.417], [4.984, 8.633, 1.417], [3.249, 5.884, 2.24], [0.757, 4.188, 2.24], [3.471, 2.878, 2.24], [0.757, 1.567, 2.24], [3.249, 8.505, 2.24], [0.979, 7.194, 2.24], [0.0, 5.755, 3.064], [2.492, 1.439, 3.064], [0.0, 2.878, 3.657], [2.492, 7.194, 3.657], [1.731, 2.748, 4.528], [4.237, 4.434, 4.516], [1.52, 5.759, 4.519], [4.218, 7.064, 4.512], [1.741, 0.131, 4.523], [4.006, 1.45, 4.522], [2.501, 4.314, 5.297], [4.978, 8.635, 5.278], [0.015, 5.748, 5.883], [2.48, 1.45, 5.904], [0.75, 7.336, 6.732], [3.281, 5.604, 6.742], [3.464, 0.018, 6.771], [0.984, 4.32, 6.778], [0.745, 1.333, 6.805], [3.243, 2.988, 6.808], [2.494, 7.166, 7.443], [4.982, 2.909, 7.581], [0.003, 0.02, 8.117], [2.497, 4.308, 8.149], [1.751, 5.892, 8.932], [4.075, 7.22, 8.994], [1.738, 8.563, 8.999], [4.201, 4.181, 9.065], [1.511, 2.875, 9.083], [4.22, 1.555, 9.152], [2.456, 1.448, 9.83], [0.046, 5.739, 9.88], [2.553, 7.257, 10.193], [4.936, 2.847, 10.46], [0.976, 7.005, 11.148], [0.755, 4.37, 11.19], [3.53, 6.004, 11.228], [3.184, 0.227, 11.378], [0.912, 1.416, 11.469], [3.24, 2.914, 11.562], [2.406, 4.681, 12.167], [4.956, 8.32, 12.16], [2.447, 1.543, 13.05], [0.026, 5.911, 13.916], [4.945, 1.545, 14.728], [1.26, 3.68, 14.78], [1.247, 8.095, 14.832], [3.698, 3.714, 14.876], [3.73, 8.063, 14.877], [2.472, 5.834, 15.045], [2.484, 1.566, 16.434], [4.966, 5.866, 16.684], [4.985, 2.982, 16.965], [2.475, 7.346, 17.032], [2.477, 4.417, 17.606], [4.975, 0.131, 17.577], [4.973, 4.425, 19.18], [2.484, 0.123, 19.184], [3.731, 2.265, 19.155], [1.239, 6.604, 19.206], [1.238, 2.266, 19.156], [3.722, 6.607, 19.198], [2.484, 4.442, 20.725], [4.98, 0.104, 20.78], [2.489, 1.561, 21.334], [4.927, 5.89, 21.308]]}, "structure_relaxed_in_r2scan": {"lattice_angstrom": [[4.984, 0.0, 0.0], [0.0, 8.633, 0.0], [0.598, -2.959, 38.359]], "species": ["Hf", "Hf", "Zn", "Zn", "Zn", "Zn", "Zn", "Zn", "Hf", "Hf", "Hf", "O", "O", "O", "O", "O", "O", "Ga", "Ga", "Ga", "Ga", "O", "O", "O", "O", "O", "O", "Ga", "Ga", "Ga", "Ga", "O", "O", "O", "O", "O", "O", "Ga", "Ga", "Ga", "Ga", "O", "O", "O", "O", "O", "O", "Ga", "Ga", "Ga", "Ga", "O", "O", "O", "O", "O", "O", "Ga", "Ga", "Ga", "Ga", "O", "O", "O", "O", "O", "O", "Ga", "Ga", "Ga", "Ga", "O", "O", "O", "O", "O", "O", "Ga", "Ga", "Ga", "Ga", "O", "O", "O", "O", "O", "O", "Ga", "Ga", "Ga", "Ga", "O", "O", "O", "O", "O", "O", "Ga", "Ga", "Ga", "Ga", "O", "O", "O", "O", "O", "O", "Ga", "Ga", "Ga", "Ga", "O", "O", "O", "O", "O", "O", "Hf", "Hf", "Hf", "Ga", "Zn", "Zn", "Zn", "Zn", "Zn", "Zn", "Hf", "Hf", "Zn", "Zn", "Hf", "Hf", "Zn", "Zn", "Zn", "Zn", "Zn", "Zn", "Hf", "Hf", "Zn", "Zn"], "cartesian_positions_angstrom": [[4.384, 5.935, -16.564], [1.879, 1.652, -16.212], [0.603, 8.03, -15.074], [3.226, 3.812, -14.918], [0.649, 3.802, -14.754], [3.096, 8.083, -14.817], [4.402, 1.611, -14.712], [1.889, 5.96, -14.788], [4.348, 6.052, -13.35], [1.43, 8.482, -12.547], [2.396, 3.692, -12.286], [0.488, 6.938, -11.738], [1.214, 1.599, -11.491], [3.414, 5.333, -11.614], [0.881, 4.178, -11.13], [3.648, 2.568, -11.231], [2.907, 8.185, -11.158], [4.954, 5.633, -10.418], [2.679, 1.284, -10.28], [0.142, 2.764, -10.053], [2.572, 7.168, -9.645], [1.593, 5.73, -9.054], [1.798, 2.653, -8.977], [4.32, 6.993, -9.015], [4.287, 4.373, -9.003], [4.155, 1.348, -9.012], [1.785, 0.072, -8.88], [2.548, 4.242, -8.219], [0.046, -0.047, -8.097], [5.008, 5.684, -7.57], [2.505, 1.418, -7.506], [1.023, 4.276, -6.765], [3.268, 5.602, -6.759], [0.771, 7.266, -6.739], [3.284, 2.977, -6.74], [3.497, 8.599, -6.728], [0.78, 1.276, -6.685], [0.025, 2.863, -5.904], [2.505, 7.158, -5.9], [4.994, -0.009, -5.282], [2.509, 4.306, -5.334], [1.747, 8.49, -4.482], [4.23, 1.561, -4.479], [1.524, 2.874, -4.494], [4.241, 4.185, -4.5], [1.744, 5.869, -4.495], [4.011, 7.184, -4.488], [2.492, 1.439, -3.657], [0.0, 5.755, -3.657], [0.0, 2.878, -3.064], [2.492, 7.194, -3.064], [0.757, 4.445, -2.24], [3.249, 2.75, -2.24], [0.979, 1.439, -2.24], [3.249, 0.128, -2.24], [0.757, 7.066, -2.24], [3.471, 5.755, -2.24], [2.492, 4.316, -1.417], [0.0, 0.0, -1.417], [2.492, 1.439, -0.823], [0.0, 5.755, -0.823], [4.228, 1.311, 0.0], [1.736, 3.006, 0.0], [4.005, 4.316, 0.0], [1.736, 5.627, 0.0], [4.228, 7.322, 0.0], [1.513, 8.633, 0.0], [0.0, 2.878, 0.823], [2.492, 7.194, 0.823], [2.492, 4.316, 1.417], [4.984, 8.633, 1.417], [3.249, 5.884, 2.24], [0.757, 4.188, 2.24], [3.471, 2.878, 2.24], [0.757, 1.567, 2.24], [3.249, 8.505, 2.24], [0.979, 7.194, 2.24], [0.0, 5.755, 3.064], [2.492, 1.439, 3.064], [0.0, 2.878, 3.657], [2.492, 7.194, 3.657], [1.737, 2.749, 4.486], [4.231, 4.444, 4.47], [1.515, 5.753, 4.476], [4.228, 7.072, 4.47], [1.734, 0.136, 4.481], [4.003, 1.443, 4.477], [2.502, 4.315, 5.31], [4.977, 8.64, 5.299], [0.017, 5.754, 5.894], [2.476, 1.452, 5.915], [0.76, 7.345, 6.691], [3.267, 5.625, 6.686], [3.466, 0.014, 6.723], [0.982, 4.31, 6.719], [0.729, 1.33, 6.747], [3.253, 3.003, 6.737], [2.495, 7.176, 7.47], [4.978, 2.91, 7.606], [0.007, 0.042, 8.139], [2.484, 4.302, 8.151], [1.741, 5.9, 8.872], [4.068, 7.217, 8.934], [1.754, 8.575, 8.956], [4.196, 4.19, 8.982], [1.505, 2.856, 8.976], [4.19, 1.575, 9.078], [2.422, 1.487, 9.912], [0.046, 5.716, 9.866], [2.576, 7.29, 10.196], [4.882, 2.798, 10.486], [1.009, 6.948, 11.122], [0.752, 4.324, 11.084], [3.532, 5.967, 11.15], [3.222, 0.205, 11.31], [0.92, 1.372, 11.364], [3.166, 2.894, 11.429], [2.32, 4.742, 12.162], [4.956, 8.239, 12.187], [2.421, 1.558, 13.062], [0.028, 5.889, 13.913], [4.939, 1.54, 14.673], [1.248, 3.675, 14.739], [1.255, 8.098, 14.816], [3.691, 3.71, 14.768], [3.733, 8.059, 14.867], [2.471, 5.836, 15.047], [2.479, 1.589, 16.414], [4.966, 5.881, 16.698], [4.968, 2.991, 16.948], [2.472, 7.356, 17.032], [2.468, 4.397, 17.647], [4.974, 0.147, 17.609], [4.97, 4.429, 19.212], [2.482, 0.127, 19.207], [3.724, 2.271, 19.178], [1.239, 6.604, 19.237], [1.229, 2.267, 19.188], [3.718, 6.61, 19.227], [2.479, 4.489, 20.746], [4.982, 0.08, 20.792], [2.474, 1.555, 21.389], [4.923, 5.899, 21.371]]}}], "notes_on_the_results": {"notes": ["in cells 1 and 2 the two interfaces together hold much more O than the semiconductor's formula gives, as the search could add and remove atoms; a real contact with less O to draw on could have another barrier", "at electron barriers under 0.27 eV the Fermi level is inside r²SCAN's own conduction band, whose electrons may hold the barrier up", "in 1 of its 2 cells the two crystals have mixed, so the interface isn't abrupt: the barrier there is that of the mixed layer found, and not of the contact's own crystal and face, and the interface energy includes the heat of that reaction, as far as this thin cell and short search let it go", "the search could add or remove atoms at the chemical potentials given, as if from a reservoir, and the interface energy includes what that gained; had the two crystals been their only source, with pure elements left over, the same cells would give −0.49 J/m², or less if those elements reacted in turn"]}, "run_times": ["structure search with the learned potential PET-MAD, 2 runs (142 to 143 atoms): 776 to 802 s each on 16 vCPUs (Intel Xeon).", "r²SCAN relaxation in our DFT code, 2 runs (142 to 143 atoms): 358 to 448 s each on 16 vCPUs (Intel Xeon).", "r²SCAN single point in our DFT code (142 atoms): 1,598 s on 16 vCPUs (Intel Xeon).", "r²SCAN single point in our DFT code (143 atoms): 365 s on 16 vCPUs (Intel Xeon)."]}